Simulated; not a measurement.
{"formula": "Tm2Os3Ga10", "space_group": "P4/mbm", "property": "optical response and colour of a metal", "method": {"name": "r²SCAN", "program": "our DFT code", "known_error": "In our tests on 21 metals, its reflectance near 633 nm missed the measured one by 4 percentage points in the median, but by 19 to 28 in copper, TiN and AuAl₂, and in an earlier test by 38 in VN."}, "notes": ["The spectrum is that of independent particles, without local fields or spin–orbit coupling. The free electrons' damping isn't calculated, but taken as 0.1 eV. The transitions between bands are smeared by 0.1 eV, and their lifetimes, which would smooth peaks and dips, are left out.", "A reflectance is a flat surface's at normal incidence, and the colour is that of its mirror reflection in daylight. They and ε are means over polarisations. The film is free-standing and has that mean ε, and the sunlight is AM1.5G. The sphere is far smaller than the wavelength, and a value for a range is a mean over photon energy. The dip is the lowest clear local minimum from 390 to 750 nm, and its place is only rough.", "The 4f electrons of Tm are held in the core, so every transition from or to them is missing.", "The lowest plasmon is taken as the first energy at which ε₁ rises through zero with an ε₂ under 2, or under 5 if that zero is sharp. The strongest peak of energy loss can lie far higher. Over 8 eV ε₁ often grazes zero, so the plasmon can be many eV wide, and another zero could have counted. Its energy hasn't been tested against measurement.", "The remaining notes are on the crystal's structure and ground state.", "Tm is calculated as trivalent, with its 4f electrons held in the core, so their moment and levels are left out. Its PAW file is pslibrary's, regenerated with an added f projector that was set by agreement with VASP.", "The ground state's values with spin–orbit coupling are our DFT code's without it, plus the changes that VASP finds in r²SCAN, since our DFT code can't add it with our PAW files that hold 4f electrons in the core."], "structure": {"cell": {"a": 8.804, "c": 6.329}, "sites": [["Tm", "4g", 0.1831, 0.6831, 0], ["Os", "2a", 0, 0, 0], ["Os", "4h", 0.1786, 0.6786, 0.5], ["Ga", "4f", 0, 0.5, 0.2826], ["Ga", "16l", 0.061, 0.2071, 0.2929]], "relaxed_in": "r²SCAN", "starting_structure": "a calculated one from the Materials Project"}, "values": {"unscreened_plasma_energy_of_free_electrons_eV": 1.42, "polarisation_of_plasmon_and_onset": "none, as they are those of the mean ε", "lowest_plasmon_eV": 16.99, "interband_onset_eV": null, "reflectance_percent": {"450 nm": 46, "550 nm": 46, "633 nm": 45, "650 nm": 45}, "permittivity_at_633_nm": {"ε1": 14, "ε2": 16}, "dip_in_reflectance": {"wavelength_nm": 650, "reflectance_percent": 45}, "interband_ε2": {"0.5 eV": 43, "0.75 eV": 20, "1 eV": 19, "1.25 eV": 23, "1.5 eV": 16, "2 eV": 16, "3 eV": 19, "5 eV": 14}, "colour_CIELAB": {"L*": 74, "a*": 0, "b*": -1, "C*": 1}, "sunlight_absorbed_by_an_opaque_piece_percent": 52, "daylight_through_a_10_nm_film_percent": 24, "width_of_hyperbolic_range_eV": 0.0, "absorption_of_a_small_sphere_in_water_um2_per_um3": {"400 to 700 nm": 8.5, "700 to 1350 nm": 4.0}, "mean_interband_ε2_from_800_to_2500_nm": 22}, "ground_state": {"method": "r²SCAN", "program": "our DFT code", "energy_above_hull_meV_per_atom": 0, "magnetic_order_without_4f_moments": "none"}, "notes_on_the_results": {"notes": ["The mean ε₁ first rises through zero at 0.16 eV, but with an ε₂ of 63 that is too damped to count as a plasmon. The lowest zero that is sharp, or has little loss, is the plasmon at 16.99 eV.", "Up to 8 eV, the mean ε₂ of the transitions between bands has a local peak of 44 at 0.5 eV. It is already over 1 at 0.3 eV, the lowest energy that is looked at, so no onset is given. A clear window, in which it stays under 1 just above the plasmon, is looked for only where the plasmon lies under 5 eV.", "At 633 nm, depending on the polarisation, it reflects 47% across c and 41% along c, a contrast of 6 points.", "The absorption of a small sphere of it in water has no strong, clear peak between 0.5 and 5 eV, but rises to 36 μm² per μm³ by 5 eV. The sphere's plasmon needs ε₁ near −3.5 and a small ε₂.", "From 4.67 eV to 5.25 eV, ε₁ is negative for one polarisation and positive for another. But to count as hyperbolic it has to be larger in size than ε₂ in both, and no such range is 0.05 eV wide. Within that stretch it comes nearest at 5.12 eV, where ε is −1.2 + 15i across c and 0.88 + 12i along c."]}, "run_times": {"this_property": ["Our DFT code, r²SCAN single point with independent-particle optics (30 atoms, 175 k-points, 398 bands, k·p interpolation between the k-points): 1.8 min on 16 vCPUs (AMD EPYC)."]}}